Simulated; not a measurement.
{"formula": "SbBO3", "space_group": "C2/c", "property": "relaxed structure and formation energy", "method": {"name": "r²SCAN+rVV10", "program": "dft", "known_error": "On layered crystals in our tests, it missed measured formation enthalpies by 0.08 eV per atom and volumes by 1.9% on average. Its competing phases and elements may have used any of our builds. Put on one zero, their energies agreed within 0.13 meV per atom in nine of ten, but about one magnetic run in fifty ended in another state."}, "notes": ["The values with spin–orbit coupling rest on a further run, with no atom moved. All the others leave it out.", "The hull is built from a list of measured and predicted phases of these elements, in the same method. Most of those were relaxed by a learned potential and then loosely by DFT, which in a few left the potential's cell as it was.", "A label such as O1 counts that element's sites, in the structure's order.", "The formation energy is relative to rhombohedral Sb, α-rhombohedral B and O₂ molecules.", "The gap in r²SCAN+rVV10 is typically 20 to 30% too narrow, by our tests."], "caution": "Some of these results are doubtful; see the notes after them.", "values": {"formation_energy_eV_per_atom": -1.942, "energy_above_hull_meV_per_atom": 89, "cohesive_energy_eV_per_atom": 5.47, "band_gap_eV": 3.89, "gap_is_direct": false, "least_direct_gap_eV": 3.92, "density_g_per_cm3": 4.4, "volume_Å3_per_atom": 13.63, "magnetic_order": "none", "formation_energy_with_spin_orbit_eV_per_atom": -1.934, "band_gap_with_spin_orbit_eV": 3.87, "least_direct_gap_with_spin_orbit_eV": 3.9, "dimensions_of_bonding": 3, "is_polar": false, "nearest_neighbours_Å": {"B–O": 1.36, "Sb–O": 1.97}, "neighbours": {"Sb": "4 O (3 at 1.97 to 2.04 and 1 at 2.53 Å) [SbO₃ trigonal pyramid]", "B": "3 O (1 at 1.36, 1 at 1.38 and 1 at 1.39 Å)", "O1": "1 B at 1.39 Å and 2 Sb at 2.00 and 2.53 Å", "O2": "1 B at 1.36 Å and 1 Sb at 2.04 Å (B–O–Sb 120°)", "O3": "1 B at 1.38 Å and 1 Sb at 1.97 Å (B–O–Sb 121°)"}, "shortest_distances_of_other_pairs_Å": {"Sb–Sb": 3.71}, "lowest_mixture_of_other_formulas": [{"formula": "SbB3O6", "space_group": "C2", "share_of_atoms": 0.667, "formation_energy_eV_per_atom": -2.322, "structure_is_by_analogy": true}, {"formula": "Sb2O3", "space_group": "Pccn", "share_of_atoms": 0.333, "formation_energy_eV_per_atom": -1.449, "structure_is_from": "the Materials Project"}], "energy_above_that_mixture_meV_per_atom": 89}, "structure": {"cell": {"a": 6.974, "b": 6.915, "c": 11.436, "beta": 98.56}, "sites": [["Sb", "8f", 0.1694, 0.1657, 0.1393], ["B", "8f", 0.1045, 0.2531, 0.6249], ["O", "8f", 0.0917, 0.2433, 0.9213], ["O", "8f", 0.1767, 0.3977, 0.6993], ["O", "8f", 0.2806, 0.3959, 0.4039]], "relaxed_in": "r²SCAN+rVV10", "before_relaxation": {"source": "a calculated one from the Materials Project", "space_group": "C2/c", "cell": {"a": 6.3, "b": 7.819, "c": 13.025, "beta": 102.44}, "sites": [["Sb", "8f", 0.1591, 0.1738, 0.1284], ["B", "8f", 0.1406, 0.203, 0.6472], ["O", "8f", 0.0787, 0.2059, 0.9032], ["O", "8f", 0.2303, 0.3323, 0.7143], ["O", "8f", 0.2309, 0.4323, 0.3741]]}}, "notes_on_the_results": {"notes": ["DFT reaches this structure both by itself and after a learned potential has taken the relaxation's first steps. No distortion of lower symmetry was looked for, except any that an order of spins or orbitals brings, so the crystal may be unstable against one.", "The crystal's relaxation moved far from the starting structure.", "Through its 4 O, Sb shares an edge with 1 Sb, and corners with 4 B. Through its 3 O, B shares corners with 4 Sb.", "The crystal's strongest bonds, judged by their lengths, formed layers before its relaxation, and now form a three-dimensional network. A bond that joins them, Sb–O, has shortened from 2.88 to 2.53 Å.", "Another structure of this formula, one built by analogy with a form of BiBO₃, in space group P2_1/c, lies 55 meV per atom below the crystal. That structure has a formation energy of −1.997 eV per atom and 13.0 Å³ per atom, and is listed with 20 atoms in its primitive cell. On its own mesh of k-points, that structure's gap is 3.7 eV in r²SCAN+rVV10.", "The Sb₂O₃ in the mixture lies 4 meV per atom below its usual form, which is in space group Fd-3m (COD 9007609).", "No moments survive from a start with parallel spins.", "The band gap is indirect, from a point near k = (0.22, 0.51, 0.38) to a point near k = (0.31, 0.53, 0.17). At their nearest, the two edges' k-points lie 0.13 Å⁻¹ apart. The least direct gap lies at a point near k = (0.27, 0.56, 0.22). Here k is in the reciprocal axes of the conventional cell."]}, "run_times": {"relaxation_and_ground_state": ["The learned potential PET-MAD, first guess at the structure, which DFT may not use (20 atoms): 16 s on 4 vCPUs (AMD EPYC).", "r²SCAN+rVV10 single point, 3 runs (20 atoms): from 8 s (24 k-points) to 13 s (36 k-points, spin-polarised) on 4 vCPUs, summing to 31 s.", "r²SCAN+rVV10 relaxation, 3 runs (20 atoms): from 8 s (24 k-points, 5 steps) to 48 s (36 k-points, 12 steps) on 4 vCPUs, summing to 82 s.", "r²SCAN+rVV10 relaxation (20 atoms, 180 k-points, 2 steps): 8 s on 16 vCPUs (Intel Xeon).", "r²SCAN+rVV10 single point with band energies, 3 runs (20 atoms, 36 k-points): from 18 s (bands at 26 k-points) to 31 s (bands at 50 k-points) on 4 vCPUs (Intel Xeon), summing to 74 s.", "r²SCAN+rVV10+SOC single point with band energies (20 atoms, 24 k-points, bands at 15 k-points): 36 s on 4 vCPUs (Intel Xeon 6975P-C).", "Together these used 18 vCPU-minutes."]}}